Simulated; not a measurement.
{"formula": "Y2O3", "space_group": "Ia-3", "property": "relaxed structure and ground state", "method": {"name": "PBE", "program": "dft", "in_general": "The crystal is relaxed with density functional theory in a plane-wave PAW code, using PBE, a GGA functional, with spin. DFT starts from a learned potential's guess (PET-MAD or PET-OMat) where that lies near the starting structure, and from the starting structure too where the guess goes far. A few collinear magnetic orders are tried wherever a moment survives, and the relaxation keeps the starting symmetry unless such an order lowers it. All this is at 0 K, for perfectly ordered crystals, without zero-point energy, spin–orbit coupling, a Hubbard U or long-range dispersion forces."}, "values": {"volume_Å3_per_atom": 15.13, "density_g_per_cm3": 4.96, "formation_energy_eV_per_atom": -3.577, "band_gap_eV": 4.13, "least_direct_gap_eV": 4.16, "magnetic_order": "none"}, "structure": {"cell": {"a": 10.657}, "sites": [["Y", "8a", 0, 0, 0], ["Y", "24d", 0.2826, 0, 0.25], ["O", "48e", 0.0983, 0.1409, 0.6298]], "relaxed_in": "PBE", "starting_structure": "a measured one from the Crystallography Open Database", "before_relaxation": {"space_group": "Ia-3", "cell": {"a": 10.604}, "sites": [["Y", "8a", 0, 0, 0], ["Y", "24d", 0.2824, 0, 0.25], ["O", "48e", 0.0985, 0.1405, 0.6306]]}}, "measured": ["Measured at 295 K: a = 10.604 Å (Ferreira et al., Journal of Synchrotron Radiation, 2005; COD 1513300). The relaxed volume is 1.5% larger. In the measured cell, the relaxed fractional coordinates put every atom within 0.01 Å of its measured place."], "notes_on_the_results": {"notes": ["Relaxed Y₂O₃: space group Ia-3, 40 atoms in the primitive cell, 15.13 Å³ per atom, 4.96 g/cm³", "Neighbours: Y1 has 6 O at 2.30 Å [YO₆ octahedron, angles 80 to 100°]. Y2 has 6 O (2 at 2.26, 2 at 2.28 and 2 at 2.35 Å). O has 4 Y at 2.26 to 2.35 Å. The shortest Y–Y distance is 3.53 Å.", "Formation energy: −3.577 eV per atom, from hcp Y (space group P6_3/mmc) and O₂ molecules.", "Magnetism: no moments survive from a start with parallel spins.", "Band gap (PBE): 4.13 eV, indirect, from a point near k = (0.5, 0, 0) to Γ. At their nearest, the two edges' k-points lie 0.29 Å⁻¹ apart. The least direct gap is 4.16 eV, at Γ. Here k is in the reciprocal axes of the conventional cell."]}, "run_times": {"this_calculation": ["The learned potential PET-MAD, first guess at the structure, which DFT may not use (40 atoms): 13 s on 4 vCPUs (AMD EPYC).", "PBE single point, 2 runs (40 atoms): 11 s (4×4×4 k-mesh) and 20 s (3×3×3 k-mesh, spin-polarised) on 4 vCPUs (AMD EPYC).", "PBE relaxation (40 atoms, 3×3×3 k-mesh, 5 steps): 14 s on 16 vCPUs (AMD EPYC).", "PBE single point with band energies (40 atoms, 3×3×3 k-mesh, bands at 26 k-points): 22 s on 16 vCPUs (Intel Xeon).", "PBE single point with band energies (40 atoms, 3×3×3 k-mesh, bands at 12 k-points): 21 s on 4 vCPUs (AMD EPYC).", "Together these used 14 vCPU-minutes."]}}